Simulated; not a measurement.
{"formula": "PtAg5", "space_group": "Cm", "property": "plasma frequency and Fermi velocity", "method": {"name": "r²SCAN", "program": "The DFT code and BoltzTraP2 26.3.1", "known_error": "In our tests on 28 metals, its plasma frequencies missed the measured ones by 13% in the median and were mostly too high, most of all in the magnets Fe and FeSn, at 1.7 and 2.6 times the measured."}, "notes": ["BoltzTraP2 interpolated the bands from 614 irreducible k-points. The sums over the Fermi surface are at 300 K, without spin–orbit coupling. The plasma frequency is Drude's, unscreened. All electrons are taken to have one mean free path λ, which isn't calculated. Correlations that make electrons heavier are left out."], "structure": {"cell": {"a": 10.697, "b": 2.862, "c": 6.874, "beta": 105.98}, "sites": [["Pt", "2a", 0, 0, 0], ["Ag", "2a", 0.0564, 0, 0.6132], ["Ag", "2a", 0.3349, 0, 0.6696], ["Ag", "2a", 0.3918, 0, 0.2747], ["Ag", "2a", 0.6676, 0, 0.3321], ["Ag", "2a", 0.7206, 0, 0.9458]], "relaxed_in": "r²SCAN", "starting_structure": "a calculated one from the Alexandria database"}, "values": {"plasma_frequency_eV": 6.96, "rms_fermi_velocity_1e5_m_per_s": 10.1, "resistivity_times_mean_free_path_1e-16_ohm_m2": 10.7, "lowest_plasma_frequency_eV": 6.53, "highest_plasma_frequency_eV": 7.45, "resistivity_times_mean_free_path_along_best_axis_1e-16_ohm_m2": 8.6, "resistivity_times_mean_free_path_along_worst_axis_1e-16_ohm_m2": 12.8}, "ground_state": {"method": "r²SCAN", "program": "dft", "energy_above_hull_meV_per_atom": 18, "magnetic_order": "none"}, "notes_on_the_results": {"notes": ["The plasma frequency is 7.45 eV along b, 6.87 at 3° from a and 6.53 at 3° from the normal to the ab plane, with a root mean square of 6.96. On their own k-mesh, these sums have 0.31 states per eV and atom at the Fermi level.", "The resistivity times λ is 8.60 × 10⁻¹⁶ Ω m² along b, 11.6 at 3° from a and 12.8 at 3° from the normal to the ab plane, with a harmonic mean of 10.7."]}, "run_times": {"this_property": ["r²SCAN single point with band energies (6 atoms, 480 k-points, bands at 209 k-points): 24 s on 4 vCPUs (AMD EPYC).", "r²SCAN single point with band energies, 2 runs (6 atoms, 480 k-points): 11 s (bands at 320 k-points) and 31 s (bands at 614 k-points) on 16 vCPUs.", "BoltzTraP2, band interpolation and Boltzmann transport, 2 runs (6 atoms, 5 bands): 9 s (209 irreducible k-points) and 9 s (614 irreducible k-points) on 4 vCPUs (AMD EPYC).", "Together these used 14 vCPU-minutes."]}}